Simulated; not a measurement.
{"formula": "ScHf2Fe9", "space_group": "R-3m", "property": "magnetic moments under pressure", "method": {"name": "r²SCAN, from cells of slightly less and more volume with the shape and atoms relaxed, at 0 K", "program": "dft", "known_error": "In our tests of r²SCAN on three strongly magnetic metals, the net moment's fall with pressure was within 12% of the measured one in two of them, but three times too small in YFe₂, and in 29 crystals whose d ln m/d ln V was 1 or more, another meta-GGA found no magnetic order in half, and typically differed by a factor of two in the rest."}, "notes": ["The values leave out spin–orbit coupling.", "The remaining notes are on the crystal's structure and ground state.", "r²SCAN puts the magnetic metals Cr, Fe and Co too low in energy beside many of their compounds, so one that has been made can seem unstable, most of all where that element is among its competing phases.", "r²SCAN can give a metal moments that are too large, or that the real one lacks, and can choose the wrong order."], "structure": {"cell": {"a": 4.951, "c": 23.844}, "sites": [["Sc", "3a", 0, 0, 0], ["Hf", "6c", 0, 0, 0.1422], ["Fe", "3b", 0, 0, 0.5], ["Fe", "6c", 0, 0, 0.3331], ["Fe", "18h", 0.1655, 0.8345, 0.2495]], "relaxed_in": "r²SCAN", "starting_structure": "a calculated one from the Alexandria database"}, "values": {"log_moment_slope_with_log_volume": 0.85, "hydrostatic_bulk_modulus_GPa": 150}, "ground_state": {"method": "r²SCAN", "program": "dft", "energy_above_hull_meV_per_atom": 35, "magnetic_order": "ferrimagnetic"}, "notes_on_the_results": {"notes": ["With 2% less and more volume (steps of 0.02 in ln V), and the shape and atoms relaxed, in the same magnetic order, the pressure changes by +3.14 and −2.87 GPa, which is a bulk modulus of 150 GPa. Each 1% of volume changes a by 0.35% and c by 0.29%.", "The integral of the spin density's size, which is 2.27 μB per atom, changes by −1.71% when squeezed and by +1.69% when stretched, so d ln m/d ln V is 0.85. The net moment changes by −0.177 and +0.177 μB per formula unit."]}, "run_times": {"this_property": ["r²SCAN relaxation in a fixed cell, 7 runs (12 atoms, 500 k-points, spin-polarised): from 20 s to 81 s (both of those: 3 steps) on 16 vCPUs, summing to 5.5 min."]}}